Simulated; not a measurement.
{"formula": "RbNa2Cu3As2", "space_group": "R-3m", "property": "Bader charges", "method": {"name": "r²SCAN, with Bader's analysis of the density", "program": "our DFT code", "known_error": "In our tests on over 100 crystals, our DFT code's and VASP's mean charges of an element differed by 0.01 e in the median, and by about 0.3 e at most, in perchlorates, where our DFT code's match a calculation with all the electrons."}, "notes": ["A Bader charge is not an oxidation state: in a salt it's usually smaller, and in an alloy it also counts how the atoms share the space.", "Our own script averages the atoms' charges, and gives any maximum of the density on a bond between two like atoms of a non-metal or metalloid to those atoms."], "values": {"mean_charges_e": {"Rb": 0.72, "Na": 0.83, "Cu": -0.06, "As": -1.09}, "mean_basin_volumes_Å3": {"Rb": 26.7, "Na": 10.2, "Cu": 18.8, "As": 34.6}}, "structure": {"cell": {"a": 5.352, "c": 20.884}, "sites": [["Rb", "3a", 0, 0, 0], ["Na", "6c", 0, 0, 0.4173], ["Cu", "9d", 0.5, 0, 0.5], ["As", "6c", 0, 0, 0.2512]], "relaxed_in": "r²SCAN", "starting_structure": "a calculated one, made by putting other elements into a structure from the Materials Project or the Crystallography Open Database and relaxing it with the learned potential PET-OMat"}, "ground_state": {"method": "r²SCAN", "program": "our DFT code", "energy_above_hull_meV_per_atom": 0, "magnetic_order": "none"}, "notes_on_the_results": {"notes": ["The remaining notes are on the crystal's structure and ground state.", "At its size, the gap in r²SCAN is typically 20 to 40% too narrow, by our tests, and can be under half the real one."]}, "run_times": {"this_property": ["Our DFT code, r²SCAN single point with Bader charges (8 atoms, 245 k-points): 27 s on 4 vCPUs (Intel Xeon)."]}}